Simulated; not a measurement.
{"material": "amorphous BeHfO₃ on 4H-SiC", "family": "amorphous insulators on GaN and silicon carbide", "design": {"channel": "4H-SiC", "host": "Hf", "guest": "Be", "share": 0.5, "nitrogen": 0}, "what": "one cell of amorphous BeHfO₃", "formula": "Be23Hf23O69", "method": "Quenched from the melt with the learned potential PET-MAD, which also gave the vibrations, and relaxed with its cell in r²SCAN (our DFT code). The gap with vibrations is from one snapshot, so its difference from the gap at rest is noisy. A gap is at Γ. It passes over one filled level for every 20 anions, and up to as many empty ones that are spread over fewer than ten atoms. The optical permittivity is from r²SCAN in VASP.", "check_against_measurements": {"summary": "Barriers for holes were compared with 18 photoemission values from three groups, mostly of simple oxides on GaN. A change of insulator within one group's values was 0.63 eV off, against 1.03 eV for predicting no change, but among the metal oxides alone it was hardly better than predicting no change. Barriers for electrons failed the same check (1.6 eV off, no better than no change), and oxynitrides, the interface's own dipole and the other properties are unchecked.", "properties": {"barrier for holes": {"bar": "missed, with an error in a change of 0.63 eV, where 0.5 was allowed and predicting no change gives 1.03", "least_change_taken_as_resolved": "0.65 eV"}}, "failed": {"barrier for electrons": "an error in a change of 1.63 eV, against a bar of 0.50 and 1.60 for predicting no change"}}, "known_limit": "Against 12 measured cases on GaN and SiC, ten of this method's conduction edges were within about 0.8 eV, as often high as low. MgO's was about 3 eV too low, and that of an oxide of Al and Ti 1.5 eV too high. So a change in the barrier for electrons between insulators was no better than predicting none.", "caveats": ["By our own rule, a cell is partly crystallised if its cations' strongest Bragg peak is over half a perfect crystal's. Glassy ones have 0.15 to 0.4 of it, and some lie between.", "The hybrid's gaps of these glasses can miss those of real films by about 2 eV either way. Silica's is 9.9 eV against a measured 8.9 (Afanas'ev and Stesmans, 2000), and MgO's barriers on GaN are 2.3 eV for holes and 0.1 for electrons, against a measured 1.2 and 2.8 (Supardan and colleagues, 2019)."], "quench_ps": 13.8, "partly_crystallised": false, "density_g_cm3": 7.258, "optical_permittivity_zz": 3.8, "gap_ev": {"r2scan": 4.7, "hse06": 5.831, "dielectric_dependent_pbe0": 6.719, "dielectric_dependent_pbe0_with_vibrations": 6.41}, "cations": {"Be": {"anions_around": 3.565, "median_bond_angstrom": 1.614}, "Hf": {"anions_around": 6.565, "median_bond_angstrom": 2.119}}, "largest_force_left_ev_angstrom": 0.048, "structure_from_learned_potential": {"lattice_angstrom": [[10.764, 0.0, 0.0], [0.0, 10.764, 0.0], [0.0, 0.0, 10.764]], "sites_fractional": [["O", 0.6649, 0.0466, 0.8081], ["O", 0.5981, 0.4885, 0.3355], ["O", 0.2091, 0.6135, 0.4663], ["O", 0.1409, 0.4878, 0.6456], ["Be", 0.3201, 0.0148, 0.4636], ["O", 0.8803, 0.015, 0.9249], ["O", 0.221, 0.9666, 0.562], ["Be", 0.4942, 0.8289, 0.9495], ["Hf", 0.8262, 0.152, 0.8095], ["Be", 0.9878, 0.8434, 0.6834], ["O", 0.4248, 0.4603, 0.6675], ["Be", 0.3905, 0.0827, 0.263], ["Hf", 0.43, 0.2929, 0.758], ["O", 0.427, 0.7451, 0.0475], ["Be", 0.9651, 0.7863, 0.1932], ["O", 0.7322, 0.1364, 0.0818], ["Be", 0.7116, 0.8393, 0.3161], ["Hf", 0.508, 0.4227, 0.4889], ["Be", 0.584, 0.0519, 0.9262], ["Be", 0.9057, 0.5938, 0.3745], ["O", 0.6884, 0.2415, 0.6968], ["O", 0.6924, 0.1361, 0.4667], ["O", 0.4641, 0.9988, 0.4819], ["O", 0.8746, 0.0587, 0.2715], ["Hf", 0.817, 0.2699, 0.5359], ["Hf", 0.1217, 0.6371, 0.9542], ["O", 0.8849, 0.1128, 0.6368], ["O", 0.852, 0.8073, 0.6727], ["O", 0.3276, 0.815, 0.3984], ["O", 0.7836, 0.8846, 0.4386], ["O", 0.7862, 0.3127, 0.3405], ["Be", 0.8767, 0.9769, 0.3914], ["O", 0.819, 0.6491, 0.4799], ["Hf", 0.4988, 0.3006, 0.0586], ["Hf", 0.5799, 0.0807, 0.6204], ["O", 0.6151, 0.6285, 0.1381], ["Hf", 0.2996, 0.5943, 0.6521], ["Hf", 0.2951, 0.4661, 0.1995], ["O", 0.3465, 0.4315, 0.3766], ["O", 0.5908, 0.9351, 0.0143], ["O", 0.6565, 0.9653, 0.2395], ["O", 0.5885, 0.8754, 0.6443], ["O", 0.171, 0.0792, 0.0843], ["O", 0.9843, 0.478, 0.4374], ["Be", 0.7798, 0.281, 0.0657], ["Hf", 0.7363, 0.7355, 0.8089], ["O", 0.5962, 0.7518, 0.351], ["O", 0.8357, 0.5262, 0.2491], ["O", 0.5594, 0.7424, 0.8453], ["O", 0.397, 0.6266, 0.268], ["Hf", 0.0655, 0.0915, 0.5759], ["Hf", 0.1444, 0.8012, 0.4421], ["Hf", 0.9759, 0.3492, 0.2904], ["Hf", 0.7976, 0.9522, 0.0877], ["O", 0.4083, 0.9048, 0.8486], ["Hf", 0.069, 0.0128, 0.941], ["O", 0.1088, 0.4729, 0.2252], ["O", 0.4458, 0.6138, 0.5054], ["O", 0.1625, 0.8633, 0.2502], ["O", 0.0167, 0.6987, 0.3207], ["Be", 0.099, 0.5157, 0.5109], ["Be", 0.5653, 0.6219, 0.2808], ["O", 0.3713, 0.7779, 0.654], ["Be", 0.2009, 0.2108, 0.1315], ["O", 0.8951, 0.3582, 0.7008], ["O", 0.5024, 0.1784, 0.2306], ["O", 0.8035, 0.3119, 0.9196], ["O", 0.4126, 0.9571, 0.1912], ["O", 0.0992, 0.7666, 0.627], ["O", 0.4337, 0.4825, 0.0673], ["O", 0.77, 0.5651, 0.9123], ["O", 0.71, 0.5926, 0.692], ["O", 0.9826, 0.2209, 0.4495], ["Be", 0.5459, 0.9534, 0.1485], ["Be", 0.3451, 0.5844, 0.4025], ["Be", 0.491, 0.6159, 0.0673], ["Hf", 0.6858, 0.158, 0.2726], ["O", 0.6659, 0.346, 0.1429], ["O", 0.796, 0.7911, 0.9762], ["Be", 0.3764, 0.052, 0.8548], ["Hf", 0.0812, 0.0391, 0.2515], ["O", 0.9151, 0.3216, 0.1111], ["Be", 0.075, 0.6129, 0.2056], ["O", 0.2302, 0.0381, 0.8465], ["Be", 0.816, 0.7822, 0.5312], ["O", 0.4683, 0.1443, 0.9488], ["O", 0.5599, 0.3663, 0.8756], ["O", 0.1591, 0.2238, 0.6448], ["Be", 0.7477, 0.5594, 0.559], ["Hf", 0.4926, 0.8098, 0.4938], ["O", 0.1081, 0.8227, 0.9059], ["Be", 0.4879, 0.8267, 0.7477], ["O", 0.2681, 0.0768, 0.344], ["O", 0.9867, 0.6682, 0.0949], ["Hf", 0.7255, 0.4217, 0.7809], ["O", 0.1068, 0.2275, 0.2379], ["O", 0.9882, 0.9247, 0.1156], ["O", 0.8135, 0.7926, 0.2102], ["O", 0.3133, 0.2949, 0.1219], ["Hf", 0.2271, 0.872, 0.752], ["O", 0.4267, 0.1071, 0.7248], ["O", 0.0169, 0.2137, 0.8887], ["O", 0.6953, 0.4248, 0.5513], ["Be", 0.715, 0.431, 0.2686], ["Hf", 0.3269, 0.7921, 0.2001], ["Be", 0.9568, 0.3375, 0.9731], ["O", 0.0446, 0.4651, 0.922], ["O", 0.2131, 0.6404, 0.1182], ["O", 0.2503, 0.6558, 0.8202], ["Hf", 0.7918, 0.6316, 0.0893], ["O", 0.4877, 0.2565, 0.5641], ["O", 0.0454, 0.9672, 0.7303], ["O", 0.2751, 0.3388, 0.8383], ["O", 0.0193, 0.9577, 0.4286], ["Hf", 0.104, 0.3457, 0.7696]]}, "structure_after_r2scan": {"lattice_angstrom": [[10.663, -0.268, -0.153], [-0.268, 10.846, -0.116], [-0.153, -0.116, 10.726]], "sites_fractional": [["O", 0.6644, 0.0606, 0.8218], ["O", 0.5936, 0.4846, 0.3279], ["O", 0.2081, 0.6106, 0.4697], ["O", 0.1362, 0.4866, 0.6443], ["Be", 0.3277, 0.0102, 0.4739], ["O", 0.8844, 0.0226, 0.9312], ["O", 0.2311, 0.9722, 0.5747], ["Be", 0.4932, 0.8335, 0.9512], ["Hf", 0.8325, 0.157, 0.8139], ["Be", 0.988, 0.8441, 0.6847], ["O", 0.404, 0.4453, 0.6424], ["Be", 0.3982, 0.0787, 0.2838], ["Hf", 0.3776, 0.2798, 0.7225], ["O", 0.4232, 0.7566, 0.0528], ["Be", 0.9703, 0.7889, 0.1857], ["O", 0.7173, 0.1335, 0.0782], ["Be", 0.7162, 0.8335, 0.3157], ["Hf", 0.5007, 0.4096, 0.476], ["Be", 0.605, 0.0723, 0.9598], ["Be", 0.9006, 0.5869, 0.3701], ["O", 0.7046, 0.237, 0.687], ["O", 0.7097, 0.1274, 0.4746], ["O", 0.4715, 0.9919, 0.4901], ["O", 0.885, 0.0537, 0.2702], ["Hf", 0.8304, 0.2772, 0.5358], ["Hf", 0.1207, 0.6433, 0.9513], ["O", 0.9093, 0.1317, 0.646], ["O", 0.8509, 0.8027, 0.6744], ["O", 0.3269, 0.8124, 0.4034], ["O", 0.7933, 0.8794, 0.4397], ["O", 0.7842, 0.3096, 0.3316], ["Be", 0.8855, 0.9752, 0.3921], ["O", 0.8193, 0.6432, 0.4782], ["Hf", 0.4907, 0.3258, 0.0186], ["Hf", 0.5843, 0.0857, 0.6318], ["O", 0.6088, 0.6344, 0.1358], ["Hf", 0.3018, 0.5927, 0.6523], ["Hf", 0.2918, 0.4677, 0.1898], ["O", 0.338, 0.4302, 0.3698], ["O", 0.5938, 0.9339, 0.0182], ["O", 0.6606, 0.9562, 0.2424], ["O", 0.5962, 0.8693, 0.6568], ["O", 0.1803, 0.0759, 0.0888], ["O", 0.9757, 0.47, 0.4354], ["Be", 0.7669, 0.2797, 0.0613], ["Hf", 0.7245, 0.7347, 0.8029], ["O", 0.5974, 0.7485, 0.3534], ["O", 0.8278, 0.5273, 0.2415], ["O", 0.548, 0.7375, 0.8495], ["O", 0.3936, 0.6258, 0.2694], ["Hf", 0.0786, 0.0974, 0.5783], ["Hf", 0.1421, 0.7957, 0.4424], ["Hf", 0.9798, 0.3404, 0.2855], ["Hf", 0.7984, 0.9507, 0.0876], ["O", 0.4096, 0.9057, 0.8496], ["Hf", 0.0734, 0.0067, 0.9425], ["O", 0.1041, 0.4731, 0.2203], ["O", 0.4497, 0.6117, 0.5066], ["O", 0.1582, 0.8596, 0.2511], ["O", 0.0173, 0.6895, 0.3222], ["Be", 0.094, 0.5143, 0.5102], ["Be", 0.562, 0.6194, 0.2787], ["O", 0.37, 0.7778, 0.6527], ["Be", 0.2124, 0.2087, 0.1328], ["O", 0.8996, 0.3745, 0.7009], ["O", 0.5086, 0.1759, 0.2809], ["O", 0.7972, 0.3148, 0.9154], ["O", 0.4152, 0.9581, 0.2014], ["O", 0.0938, 0.7697, 0.6239], ["O", 0.4196, 0.4993, 0.0492], ["O", 0.7601, 0.5659, 0.9045], ["O", 0.6931, 0.5906, 0.6833], ["O", 0.9959, 0.2218, 0.4508], ["Be", 0.5453, 0.9435, 0.1515], ["Be", 0.3435, 0.5799, 0.4034], ["Be", 0.4842, 0.6296, 0.0585], ["Hf", 0.6839, 0.1445, 0.2872], ["O", 0.6539, 0.3581, 0.1178], ["O", 0.7916, 0.7916, 0.9724], ["Be", 0.3896, 0.054, 0.8681], ["Hf", 0.089, 0.039, 0.2543], ["O", 0.9084, 0.3152, 0.1099], ["Be", 0.0693, 0.6107, 0.2011], ["O", 0.2387, 0.042, 0.8542], ["Be", 0.8187, 0.7762, 0.5304], ["O", 0.4744, 0.1421, 0.9676], ["O", 0.542, 0.3596, 0.8397], ["O", 0.1897, 0.2323, 0.6551], ["Be", 0.7406, 0.5558, 0.554], ["Hf", 0.4986, 0.8053, 0.4987], ["O", 0.108, 0.8239, 0.9008], ["Be", 0.4854, 0.8253, 0.7513], ["O", 0.2706, 0.0723, 0.3569], ["O", 0.9836, 0.6696, 0.0915], ["Hf", 0.7172, 0.4207, 0.7703], ["O", 0.1156, 0.2282, 0.2353], ["O", 0.9928, 0.9225, 0.111], ["O", 0.8184, 0.7931, 0.2085], ["O", 0.3227, 0.2986, 0.118], ["Hf", 0.2322, 0.8788, 0.7501], ["O", 0.4316, 0.1062, 0.7328], ["O", 0.0172, 0.2248, 0.8913], ["O", 0.6937, 0.4173, 0.5473], ["Be", 0.7086, 0.4281, 0.2574], ["Hf", 0.3243, 0.7922, 0.2069], ["Be", 0.9512, 0.3407, 0.9745], ["O", 0.0393, 0.4689, 0.9245], ["O", 0.2088, 0.6428, 0.1179], ["O", 0.2485, 0.6527, 0.8205], ["Hf", 0.7847, 0.6316, 0.0851], ["O", 0.4844, 0.2453, 0.557], ["O", 0.0491, 0.9707, 0.7296], ["O", 0.2724, 0.3573, 0.8517], ["O", 0.0284, 0.9613, 0.4336], ["Hf", 0.0993, 0.3575, 0.7777]]}, "run_times": ["r²SCAN and HSE06 on the channel's crystal in our DFT code (8 atoms): 8 s on 16 vCPUs (Intel Xeon).", "melt, quench and vibrations of the glass with PET-MAD, 6 runs (115 atoms): 3,082 to 3,896 s each on 4 vCPUs (AMD EPYC).", "r²SCAN relaxation of the glass in our DFT code, 6 runs (115 atoms): 161 to 520 s each on 16 vCPUs (AMD EPYC, Intel Xeon).", "levels of the glass in our DFT code, once with HSE06 and twice with dielectric-dependent PBE0, 6 runs (115 atoms): 367 to 739 s each on 16 vCPUs (AMD EPYC, Intel Xeon).", "melt and quench of the insulator on the channel with PET-MAD, 10 runs (290 atoms): 1,060 to 2,230 s each on 16 vCPUs (AMD EPYC, Intel Xeon).", "r²SCAN relaxation of the stack in our DFT code, 10 runs (386 atoms): 201 to 643 s each on 16 vCPUs (AMD EPYC, Intel Xeon)."]}